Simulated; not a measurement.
{"material": "an amorphous solid of 100.0% C by atoms, at 2.3 g/cm³", "nominal_atomic_percent": {"C": 100.0}, "how_its_cells_were_made": "Learned potentials (NEPs) cooled 6 melts of about 100 atoms (starting temperature 5000 to 6500 K) at 170 to 230 K/ps, at the stated density. Of several coolings of each, the amorphous one of lowest energy was annealed by the learned potential PET-MAD. The amorphous ones were 4 from NEP89. VASP, in r²SCAN+rVV10 without spin, then relaxed each glass's atoms at 0 K. Springs hindered gas molecules from forming while it was hot. The density is an input. So fast a quench leaves far more dangling bonds than a real film has, and the composition may really crystallise or unmix.", "cell": "Number 3 of 4. One cell's values scatter about the glass's.", "atoms_in_the_cell": {"C": 100}, "structure": {"method": "A learned potential's quench, last relaxed in r²SCAN+rVV10 by our DFT code.", "cubic_cell_side_angstrom": 9.536, "positions_angstrom": {"C": [[4.32, 5.75, 7.19], [0.76, 8.31, 8.67], [2.77, 7.77, 3.26], [8.18, 0.11, 3.09], [2.46, 7.48, 1.95], [7.92, 6.75, 1.74], [0.68, 8.74, 3.54], [0.37, 8.42, 2.21], [5.57, 5.7, 7.81], [7.2, 1.73, 1.09], [3.72, 1.52, 2.81], [7.64, 3.67, 2.58], [8.63, 8.94, 1.96], [3.71, 0.98, 7.51], [1.03, 7.13, 0.04], [2.35, 6.95, 6.35], [1.89, 8.09, 5.57], [5.93, 1.92, 3.12], [7.76, 8.15, 1.16], [8.41, 7.24, 7.75], [6.49, 4.58, 7.63], [3.37, 4.64, 0.76], [6.46, 2.14, 8.01], [3.85, 9.27, 0.04], [6.99, 1.01, 5.77], [2.47, 0.23, 0.26], [5.78, 3.32, 7.51], [9.23, 8.35, 7.78], [2.26, 2.2, 5.99], [7.29, 6.7, 3.0], [9.02, 2.3, 5.32], [8.84, 3.41, 0.59], [5.6, 0.69, 5.89], [5.41, 8.89, 6.46], [1.05, 4.72, 9.43], [5.71, 0.53, 3.22], [4.62, 2.66, 3.32], [1.59, 1.05, 5.54], [9.31, 0.18, 4.04], [5.71, 7.78, 9.39], [8.74, 0.03, 7.23], [3.97, 5.7, 1.43], [6.8, 9.24, 3.34], [4.49, 5.24, 2.69], [6.63, 5.58, 3.65], [3.49, 3.49, 1.58], [1.38, 9.49, 8.93], [7.93, 2.09, 8.32], [5.33, 2.6, 4.58], [4.3, 3.85, 2.63], [4.38, 3.35, 7.06], [6.68, 3.18, 4.72], [0.26, 1.15, 4.94], [4.11, 8.33, 3.44], [7.65, 9.46, 6.39], [7.57, 2.21, 5.27], [3.12, 2.11, 1.68], [6.73, 8.43, 6.66], [8.99, 1.24, 7.94], [0.25, 5.52, 6.93], [4.35, 0.18, 3.17], [6.69, 8.73, 0.48], [3.67, 6.98, 6.85], [2.31, 4.55, 6.4], [1.57, 3.39, 6.06], [3.44, 7.01, 0.91], [7.99, 2.42, 0.19], [4.35, 8.05, 0.33], [1.18, 7.63, 1.45], [6.52, 0.61, 0.43], [6.1, 6.9, 8.42], [0.67, 1.2, 8.69], [8.87, 5.92, 8.09], [3.7, 4.53, 6.8], [2.32, 1.54, 0.67], [8.4, 4.34, 1.56], [3.7, 2.11, 6.55], [7.1, 7.43, 7.51], [6.52, 7.89, 3.4], [5.2, 7.47, 3.58], [7.09, 2.36, 2.35], [4.2, 8.32, 6.83], [8.64, 5.67, 1.17], [9.02, 4.4, 6.66], [5.25, 6.02, 3.59], [1.71, 8.09, 4.15], [0.13, 3.37, 5.91], [1.26, 2.18, 9.47], [2.41, 6.54, 9.44], [3.22, 9.38, 6.92], [4.5, 0.73, 8.67], [2.18, 9.36, 5.97], [4.75, 1.68, 5.55], [2.36, 5.18, 9.46], [1.59, 5.75, 6.51], [0.61, 3.47, 0.05], [5.77, 1.18, 8.84], [7.94, 4.72, 7.61], [0.06, 5.87, 9.47], [7.08, 4.24, 3.77]]}}, "density": {"method": "It's an input.", "g_per_cm3": 2.3}, "pressure": {"method": "The static pressure at that density, in r²SCAN+rVV10 by our DFT code.", "known_error": "It was within 1.5 GPa of VASP's in 19 films. It depends on the quench, and isn't a prediction of a deposited film's stress.", "gpa": 7.2}, "thermal_conductivity": {"method": "Calculated by the harmonic theory of Allen and Feldman, in r²SCAN+rVV10 without spin, by our plane-wave PAW DFT code. That relaxed the cell's atoms again at its volume, to 0.003 eV/Å, and found its force constants by perturbation theory, at 500 eV and the k-point (¼, ¼, ¼). They were interpolated to 4×4×4 wavevectors. The long-ranged forces of the Born charges are left out in this cell, where the filled and empty levels at that k-point, which may be a defect's, lie within 0.5 eV, and the levels there are smeared by 0.05 eV. A mode's diffusivity sums its couplings to the others by the heat flux, and we gave that sum's delta function a Gaussian's standard deviation of 2.7 meV, which is four spacings of the lower half of the modes. The modes have Bose–Einstein statistics, and the structure is frozen at every temperature. Anharmonicity, the long free paths of sound waves, any electrons' heat and a film's interfaces are left out.", "known_error": "It failed its check, and can read far too low. For 17 films of silicon nitride, silicon and carbon at room temperature, it gave a median 0.7 of the measured value, and 0.4 to 1.0 for eight in ten. It told them apart no better than one constant does. Hydrogenated silicon came out at a third of the measured value, and a bulk diamond-like carbon at under a tenth. Three carbon films read 0.8 to 1.5 at room temperature, and 0.4 to 0.9 at 100 K.", "cautions": ["Some of these results are doubtful; see the notes after them."], "at_300_k_w_per_m_k": 1.91, "along_x_y_and_z_at_300_k_w_per_m_k": [2.22, 2.54, 0.967], "by_temperature_w_per_m_k": {"100 K": 0.437, "150 K": 0.81, "200 K": 1.2, "250 K": 1.58, "300 K": 1.91, "400 K": 2.44, "500 K": 2.81, "600 K": 3.07}, "notes_on_the_results": {"cautions": ["In this cell, halving or doubling the Gaussian changes the value at 100 K by 15%."]}}, "notes_on_the_results": {"remarks": ["2 of the 6 melts ended with crystallites or stacked layers, and are left out."]}, "run_times": ["r²SCAN+rVV10 relaxation, perturbation theory and Allen–Feldman sums in our DFT code (100 atoms): 362 s on 16 vCPUs (AMD EPYC)."]}